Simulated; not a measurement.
{"series": "Mo adatoms at a close-packed step of metals' bcc (110) faces", "what_changes": "the substrate's metal", "about": "These values are gathered from the members' own records, and the series may have further members that aren't given here. A pair of members is compared in the methods that have both. The methods disagree on it if two put it in opposite orders, each by more than any stated margin, and it's otherwise too close to tell if one is within that margin. Signs are counted likewise. A percentage is null where the mean size is within the margin. Agreement between methods doesn't show that they're right.", "quantities": [{"quantity": "barrier for hopping along the step's foot, in eV", "methods_and_checks": ["Plane-wave PAW in the DFT code. Sites and paths were searched on a learned potential that was corrected to each member's first method, and were converged in every semilocal one, while any hybrid's values are single points. The steps lie only four to six rows apart, and wider terraces weren't tried. That, the slab's thinness and its k-mesh can each move a small value by a large part of itself. A barrier for hopping is the highest saddle on the lowest route that was found from the adatom's lowest site to a copy of it, less that site's energy. Against 5 measured barriers along steps, r²SCAN+rVV10's median error is 35% (0.27 eV), and against 10 measured Ehrlich–Schwoebel barriers it is 0.15 eV (120% of their mean size), with 0.68 eV the worst. PBEsol's are 39% and 136%, and RPBE's 30% and 98%. Always guessing the median measured value would err by 18% and 0.05 eV (44%), so both miss our marks. It was noticed afterwards that one measured descent probably counts from a trap at the step's brink. Counted so, r²SCAN+rVV10's median error falls to 0.10 eV (85%), which still misses. Real steps have kinks, at which descent can be easier."], "members": [{"member": "V(110)", "note": "Its own record lists a doubt, and the adatom is only metastable on the surface.", "PBEsol": 0.231, "RPBE": 0.249}, {"member": "Nb(110)", "note": "Its own record lists a doubt, and the adatom is only metastable on the surface.", "PBEsol": 0.396, "r²SCAN+rVV10": 0.369, "RPBE": 0.376}, {"member": "Mo(110)", "note": "Its own record lists a doubt.", "r²SCAN+rVV10": 0.656, "PBEsol": 0.649, "RPBE": 0.619}, {"member": "Ta(110)", "note": "Its own record lists a doubt.", "PBEsol": 0.534, "r²SCAN+rVV10": 0.524, "RPBE": 0.517}, {"member": "W(110)", "note": "Its own record lists a doubt.", "r²SCAN+rVV10": 0.8, "PBEsol": 0.775, "RPBE": 0.737}]}, {"quantity": "Ehrlich–Schwoebel barrier, by a hop, in eV", "methods_and_checks": ["Plane-wave PAW in the DFT code. Sites and paths were searched on a learned potential that was corrected to each member's first method, and were converged in every semilocal one, while any hybrid's values are single points. The steps lie only four to six rows apart, and wider terraces weren't tried. That, the slab's thinness and its k-mesh can each move a small value by a large part of itself. An Ehrlich–Schwoebel barrier is the descent's saddle less that of the terrace's hop. Against 5 measured barriers along steps, r²SCAN+rVV10's median error is 35% (0.27 eV), and against 10 measured Ehrlich–Schwoebel barriers it is 0.15 eV (120% of their mean size), with 0.68 eV the worst. PBEsol's are 39% and 136%, and RPBE's 30% and 98%. Always guessing the median measured value would err by 18% and 0.05 eV (44%), so both miss our marks. It was noticed afterwards that one measured descent probably counts from a trap at the step's brink. Counted so, r²SCAN+rVV10's median error falls to 0.10 eV (85%), which still misses. Real steps have kinks, at which descent can be easier."], "members": [{"member": "V(110)", "note": "Its own record lists a doubt, and the adatom is only metastable on the surface.", "RPBE": 1.308}, {"member": "Nb(110)", "note": "Its own record lists a doubt, and the adatom is only metastable on the surface."}, {"member": "Mo(110)", "note": "Its own record lists a doubt.", "r²SCAN+rVV10": 1.417, "PBEsol": 1.348, "RPBE": 1.245}, {"member": "Ta(110)", "note": "Its own record lists a doubt."}, {"member": "W(110)", "note": "Its own record lists a doubt.", "r²SCAN+rVV10": 1.646, "PBEsol": 1.57, "RPBE": 1.459}]}, {"quantity": "Ehrlich–Schwoebel barrier, by exchange, in eV", "methods_and_checks": ["Plane-wave PAW in the DFT code. Sites and paths were searched on a learned potential that was corrected to each member's first method, and were converged in every semilocal one, while any hybrid's values are single points. The steps lie only four to six rows apart, and wider terraces weren't tried. That, the slab's thinness and its k-mesh can each move a small value by a large part of itself. An Ehrlich–Schwoebel barrier is the descent's saddle less that of the terrace's hop. Against 5 measured barriers along steps, r²SCAN+rVV10's median error is 35% (0.27 eV), and against 10 measured Ehrlich–Schwoebel barriers it is 0.15 eV (120% of their mean size), with 0.68 eV the worst. PBEsol's are 39% and 136%, and RPBE's 30% and 98%. Always guessing the median measured value would err by 18% and 0.05 eV (44%), so both miss our marks. It was noticed afterwards that one measured descent probably counts from a trap at the step's brink. Counted so, r²SCAN+rVV10's median error falls to 0.10 eV (85%), which still misses. Real steps have kinks, at which descent can be easier."], "members": [{"member": "V(110)", "note": "Its own record lists a doubt, and the adatom is only metastable on the surface.", "RPBE": -0.078}, {"member": "Nb(110)", "note": "Its own record lists a doubt, and the adatom is only metastable on the surface."}, {"member": "Mo(110)", "note": "Its own record lists a doubt.", "r²SCAN+rVV10": 0.538, "PBEsol": 0.4, "RPBE": 0.5}, {"member": "Ta(110)", "note": "Its own record lists a doubt."}, {"member": "W(110)", "note": "Its own record lists a doubt.", "r²SCAN+rVV10": 1.033, "PBEsol": 0.843, "RPBE": 0.932}]}, {"quantity": "energy at the step's foot, from the terrace, in eV", "methods_and_checks": ["Plane-wave PAW in the DFT code. Sites and paths were searched on a learned potential that was corrected to each member's first method, and were converged in every semilocal one, while any hybrid's values are single points. The steps lie only four to six rows apart, and wider terraces weren't tried. That, the slab's thinness and its k-mesh can each move a small value by a large part of itself. It is negative where the step's foot binds the adatom more strongly than the terrace does. It wasn't checked against measurements."], "members": [{"member": "V(110)", "note": "Its own record lists a doubt, and the adatom is only metastable on the surface.", "r²SCAN+rVV10": -0.688, "RPBE": -0.87}, {"member": "Fe(110)", "note": "Its own record lists a doubt, and the adatom is only metastable on the surface.", "RPBE": -0.48, "r²SCAN+rVV10": -0.445}, {"member": "Nb(110)", "note": "Its own record lists a doubt, and the adatom is only metastable on the surface."}, {"member": "Mo(110)", "note": "Its own record lists a doubt.", "r²SCAN+rVV10": -0.592, "PBEsol": -0.64, "RPBE": -0.465}, {"member": "Ta(110)", "note": "Its own record lists a doubt."}, {"member": "W(110)", "note": "Its own record lists a doubt.", "r²SCAN+rVV10": -0.481, "PBEsol": -0.524, "RPBE": -0.342}]}, {"quantity": "adsorption energy at the step's foot, in eV", "methods_and_checks": ["Plane-wave PAW in the DFT code. Sites and paths were searched on a learned potential that was corrected to each member's first method, and were converged in every semilocal one, while any hybrid's values are single points. The steps lie only four to six rows apart, and wider terraces weren't tried. That, the slab's thinness and its k-mesh can each move a small value by a large part of itself. An adsorption energy is from the clean slab and the free atom, and is negative where the atom binds. Against 26 measured adsorption energies of metal atoms, nearly all on metals, r²SCAN+rVV10's median error is 26% (0.53 eV; always guessing the measured median gives 15%), and it binds too strongly in 21. That misses our mark of 10%."], "members": [{"member": "V(110)", "note": "Its own record lists a doubt, and the adatom is only metastable on the surface.", "PBEsol": -6.806, "r²SCAN+rVV10": -5.341, "RPBE": -5.42}, {"member": "Fe(110)", "note": "Its own record lists a doubt, and the adatom is only metastable on the surface.", "RPBE": -4.943, "r²SCAN+rVV10": -4.838}, {"member": "Nb(110)", "note": "Its own record lists a doubt, and the adatom is only metastable on the surface.", "PBEsol": -6.377, "r²SCAN+rVV10": -5.261, "RPBE": -5.061}, {"member": "Mo(110)", "note": "Its own record lists a doubt.", "r²SCAN+rVV10": -5.396, "PBEsol": -6.529, "RPBE": -5.14}, {"member": "Ta(110)", "note": "Its own record lists a doubt.", "PBEsol": -6.799, "r²SCAN+rVV10": -5.798, "RPBE": -5.506}, {"member": "W(110)", "note": "Its own record lists a doubt.", "r²SCAN+rVV10": -5.792, "PBEsol": -6.854, "RPBE": -5.483}], "agreement": {"margin": 0.02, "all methods": {"on_each_member's_sign": {"agree": 6, "disagree": 0}, "on_each_pair's_order": {"agree": 12, "disagree": 2, "too_close_to_tell": 1}}, "RPBE against r²SCAN+rVV10": {"on_each_member's_sign": {"agree": 6, "disagree": 0}, "on_each_pair's_order": {"agree": 13, "disagree": 1, "too_close_to_tell": 1}, "mean_difference": 0.146, "mean_absolute_difference_as_percent_of_the_mean_size": 3.8, "mean_absolute_difference_in_changes_between_members_as_percent_of_their_mean_size": 50.2}, "PBEsol against r²SCAN+rVV10": {"on_each_member's_sign": {"agree": 5, "disagree": 0}, "on_each_pair's_order": {"agree": 7, "disagree": 1, "too_close_to_tell": 2}, "mean_difference": -1.16, "mean_absolute_difference_as_percent_of_the_mean_size": 20.9, "mean_absolute_difference_in_changes_between_members_as_percent_of_their_mean_size": 65.5}}}]}